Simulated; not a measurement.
{"material": "amorphous Ge₀.₆Al₀.₄O₁.₁N₀.₄₇ on Si", "family": "amorphous insulators on silicon, germanium and other cubic channels", "design": {"channel": "Si", "host": "Ge", "guest": "Al", "share": 0.4, "nitrogen": 0.3}, "what": "one periodic stack of amorphous Ge₀.₆Al₀.₄O₁.₁N₀.₄₇ and Si(001), with two interfaces", "formula": "Al22Ge33N30O70Si88", "method": "A stack is periodic, with two abrupt interfaces on Si(001), and has no native oxide, interlayer, hydrogen or fixed charge. The insulator has just enough extra anions to take the electrons of the faces' cut bonds. The insulator was melted and quenched between the faces by the learned potential PET-MAD, with every mass set to 25 u, under restraints that keep the channel whole, its back bonds free of anions, the anions apart and the film unpolarised. Then r²SCAN relaxed it for up to about eight steps at one k-point, with the channel's inner planes held, and lined up the two sides by the potentials at their atoms. The insulator's edges are medians over 6 cells of the glass alone, which PET-MAD quenched and r²SCAN relaxed. They are from PBE0 with 1/ε∞ of exact exchange, in one snapshot of PET-MAD's zero-point and 300 K vibrations. The channel's edges are HSE06's at r²SCAN's lattice, with the valence edge raised as spin–orbit coupling raises r²SCAN's. The code is our DFT code, but for the channel's lattice and spin–orbit shift and the glass's ε∞, which are VASP's.", "check_against_measurements": {"summary": "This method failed its check, against internal photoemission from one group on 12 channels and photoemission from seven groups on silicon. Between channels, a change in the insulator's conduction edge over the channel's valence edge was 0.68 eV off (root mean square), where 0.5 was allowed and predicting no change gives 0.70. A change of insulator was 0.69 eV off for electrons, against 0.64, and 0.87 for holes, against 0.92. Without silica, both were about twice as far off as predicting no change. Against internal photoemission, the conduction edges of insulators other than silica lay 0.5 eV too low on silicon, on average, and 0.5 eV too high on germanium. Barriers for holes were 0.7 eV too high on average, and Al₂O₃'s and HfO₂'s on silicon 0.9 to 2.3 eV too high. Nine of the alloy channels weren't compared, SiGe among them. The channel's gap, which the barrier for electrons subtracts, is unchecked, as are the density, the permittivity and the bonds.", "properties": {}}, "caveats": ["The potential feels no long-range field, and it sets where the ions near the interface end up, and so the interface's dipole. Melting eight pairs again in r²SCAN moved their mean barriers by up to 0.7 eV, and the standard errors leave that out.", "A stack has a gap if r²SCAN gives it over 0.3 eV at its one k-point. The others are averaged in, and the mean is unsound if they are the majority.", "By our own rule, a cell is partly crystallised if its cations' strongest Bragg peak is over half a perfect crystal's. Glassy ones have 0.15 to 0.4 of it, and some lie between.", "The hybrid's gaps of these glasses can miss those of real films by about 2 eV either way. Silica's is 9.9 eV against a measured 8.9 (Afanas'ev and Stesmans, 2000)."], "this_stack": {"electron_barrier_ev": null, "hole_barrier_ev": null, "r2scan_gap_at_one_k_point_ev": 0.207}, "mean_of_all_stacks": {"electron_barrier_ev": null, "hole_barrier_ev": null, "percent_with_a_gap": 40.0}, "partly_crystallised": false, "strongest_bragg_peak_of_the_cations": 0.169, "mean_atom_of_the_channel_faces": {"bonds_to_insulator_anions": 2.0, "bonds_to_insulator_cations": 0.125, "bonds_along_the_face": 0.0, "share_with_under_four_bonds": 0.0}, "largest_force_left_ev_angstrom": 0.246, "quench_ps": 13.8, "structure_from_learned_potential": {"lattice_angstrom": [[10.88, 0.0, 0.0], [0.0, 10.88, 0.0], [0.0, 0.0, 34.378]], "sites_fractional": [["Si", 0.9792, 0.9732, 0.3936], ["Si", 0.2764, 0.2647, 0.3987], ["Si", 0.9691, 0.4764, 0.3985], ["Si", 0.2499, 0.7609, 0.3929], ["Si", 0.4733, 0.9685, 0.3981], ["Si", 0.7689, 0.2625, 0.3952], ["Si", 0.4776, 0.4831, 0.3989], ["Si", 0.7607, 0.7777, 0.3937], ["Si", 0.1245, 0.3731, 0.36], ["Si", 0.3771, 0.122, 0.3571], ["Si", 0.1199, 0.8729, 0.3526], ["Si", 0.371, 0.6211, 0.3564], ["Si", 0.6238, 0.3762, 0.3582], ["Si", 0.8779, 0.1247, 0.3556], ["Si", 0.619, 0.8786, 0.354], ["Si", 0.8693, 0.6235, 0.3575], ["Si", 0.0041, 0.2507, 0.3173], ["Si", 0.25, 0.0018, 0.3164], ["Si", 0.9953, 0.7436, 0.316], ["Si", 0.2455, 0.497, 0.3175], ["Si", 0.5013, 0.2489, 0.3176], ["Si", 0.7487, 0.0027, 0.3162], ["Si", 0.4975, 0.7465, 0.3167], ["Si", 0.7466, 0.4999, 0.3172], ["Si", 0.125, 0.125, 0.2769], ["Si", 0.375, 0.375, 0.2769], ["Si", 0.125, 0.625, 0.2769], ["Si", 0.375, 0.875, 0.2769], ["Si", 0.625, 0.125, 0.2769], ["Si", 0.875, 0.375, 0.2769], ["Si", 0.625, 0.625, 0.2769], ["Si", 0.875, 0.875, 0.2769], ["Si", 0.0, 0.0, 0.2374], ["Si", 0.25, 0.25, 0.2374], ["Si", 0.0, 0.5, 0.2374], ["Si", 0.25, 0.75, 0.2374], ["Si", 0.5, 0.0, 0.2374], ["Si", 0.75, 0.25, 0.2374], ["Si", 0.5, 0.5, 0.2374], ["Si", 0.75, 0.75, 0.2374], ["Si", 0.125, 0.375, 0.1978], ["Si", 0.375, 0.125, 0.1978], ["Si", 0.125, 0.875, 0.1978], ["Si", 0.375, 0.625, 0.1978], ["Si", 0.625, 0.375, 0.1978], ["Si", 0.875, 0.125, 0.1978], ["Si", 0.625, 0.875, 0.1978], ["Si", 0.875, 0.625, 0.1978], ["Si", 0.0, 0.25, 0.1582], ["Si", 0.25, 0.0, 0.1582], ["Si", 0.0, 0.75, 0.1582], ["Si", 0.25, 0.5, 0.1582], ["Si", 0.5, 0.25, 0.1582], ["Si", 0.75, 0.0, 0.1582], ["Si", 0.5, 0.75, 0.1582], ["Si", 0.75, 0.5, 0.1582], ["Si", 0.125, 0.125, 0.1187], ["Si", 0.375, 0.375, 0.1187], ["Si", 0.125, 0.625, 0.1187], ["Si", 0.375, 0.875, 0.1187], ["Si", 0.625, 0.125, 0.1187], ["Si", 0.875, 0.375, 0.1187], ["Si", 0.625, 0.625, 0.1187], ["Si", 0.875, 0.875, 0.1187], ["Si", 0.9966, 0.0031, 0.0795], ["Si", 0.2518, 0.2552, 0.0794], ["Si", 0.9984, 0.5037, 0.0766], ["Si", 0.2543, 0.7537, 0.078], ["Si", 0.4954, 0.0015, 0.079], ["Si", 0.7445, 0.2611, 0.0792], ["Si", 0.4974, 0.5033, 0.0768], ["Si", 0.7557, 0.7472, 0.0785], ["Si", 0.1391, 0.3872, 0.0389], ["Si", 0.3753, 0.1334, 0.0391], ["Si", 0.1287, 0.8853, 0.0403], ["Si", 0.3857, 0.6387, 0.0354], ["Si", 0.6197, 0.3784, 0.0351], ["Si", 0.878, 0.1427, 0.0427], ["Si", 0.632, 0.8801, 0.0429], ["Si", 0.8802, 0.634, 0.0335], ["Si", 0.0191, 0.2516, 0.0031], ["Si", 0.2193, 0.0426, 0.0013], ["Si", 0.0434, 0.7438, 0.9961], ["Si", 0.2461, 0.5288, 0.9961], ["Si", 0.526, 0.2174, 0.9959], ["Si", 0.7426, 0.0241, 0.0071], ["Si", 0.5302, 0.7599, 0.9963], ["Si", 0.7245, 0.5268, 0.9967], ["O", 0.4921, 0.8414, 0.9594], ["Al", 0.4055, 0.1296, 0.7705], ["Ge", 0.3966, 0.4306, 0.8358], ["N", 0.8141, 0.3403, 0.7201], ["O", 0.3451, 0.5851, 0.8626], ["N", 0.5037, 0.4727, 0.522], ["Ge", 0.8481, 0.349, 0.9324], ["Ge", 0.0399, 0.6647, 0.7439], ["O", 0.1351, 0.9496, 0.7494], ["O", 0.1294, 0.4752, 0.892], ["O", 0.8866, 0.058, 0.5647], ["N", 0.1888, 0.7246, 0.4382], ["O", 0.8373, 0.7313, 0.9298], ["Ge", 0.598, 0.2688, 0.8218], ["O", 0.2374, 0.6319, 0.6435], ["Al", 0.7698, 0.1954, 0.7405], ["Ge", 0.7363, 0.8772, 0.5171], ["Ge", 0.1254, 0.494, 0.5535], ["Ge", 0.9004, 0.2337, 0.8156], ["O", 0.6278, 0.5481, 0.71], ["O", 0.3934, 0.161, 0.6315], ["N", 0.7488, 0.4806, 0.948], ["O", 0.7836, 0.4394, 0.6429], ["O", 0.4632, 0.1481, 0.8196], ["Ge", 0.2572, 0.2713, 0.7083], ["Al", 0.0184, 0.429, 0.8613], ["O", 0.0284, 0.3939, 0.5259], ["Ge", 0.1679, 0.2863, 0.7909], ["Ge", 0.7886, 0.7749, 0.7503], ["O", 0.7264, 0.0661, 0.7104], ["O", 0.8294, 0.9524, 0.9782], ["O", 0.8184, 0.9286, 0.7718], ["O", 0.6302, 0.6477, 0.9773], ["O", 0.0781, 0.6333, 0.5191], ["Ge", 0.5705, 0.6936, 0.463], ["O", 0.4927, 0.7058, 0.7732], ["O", 0.2487, 0.9518, 0.4851], ["Al", 0.1395, 0.9881, 0.699], ["O", 0.5999, 0.313, 0.6607], ["Ge", 0.716, 0.6353, 0.9269], ["O", 0.8752, 0.3348, 0.5884], ["Ge", 0.4394, 0.309, 0.6417], ["Ge", 0.9365, 0.7025, 0.5373], ["N", 0.3018, 0.3762, 0.6687], ["O", 0.1136, 0.1433, 0.9884], ["Ge", 0.9422, 0.4178, 0.6296], ["N", 0.4108, 0.7138, 0.4898], ["N", 0.7049, 0.0368, 0.506], ["Ge", 0.9784, 0.3878, 0.7218], ["O", 0.467, 0.6674, 0.576], ["O", 0.009, 0.5326, 0.4395], ["O", 0.9385, 0.5536, 0.8348], ["Ge", 0.7093, 0.8338, 0.8671], ["O", 0.2463, 0.4912, 0.4738], ["O", 0.2475, 0.1301, 0.7912], ["Ge", 0.1819, 0.4831, 0.6496], ["Ge", 0.471, 0.7977, 0.5472], ["N", 0.1225, 0.3005, 0.7396], ["O", 0.9611, 0.3381, 0.9688], ["Ge", 0.1208, 0.8367, 0.9112], ["Ge", 0.7547, 0.1384, 0.5463], ["O", 0.2854, 0.0043, 0.9619], ["Ge", 0.2728, 0.7433, 0.6801], ["O", 0.4793, 0.2513, 0.9522], ["O", 0.3791, 0.3717, 0.407], ["Al", 0.1951, 0.9725, 0.7965], ["Al", 0.8469, 0.5121, 0.7909], ["N", 0.3743, 0.3502, 0.8831], ["N", 0.6012, 0.9162, 0.8301], ["O", 0.5338, 0.2284, 0.4865], ["O", 0.6361, 0.6938, 0.886], ["O", 0.6248, 0.7592, 0.5097], ["O", 0.6544, 0.8086, 0.7229], ["N", 0.7592, 0.3064, 0.5194], ["N", 0.7426, 0.9534, 0.9033], ["O", 0.1726, 0.6752, 0.717], ["Al", 0.3587, 0.0307, 0.661], ["O", 0.0603, 0.7386, 0.7896], ["Al", 0.2782, 0.4731, 0.9054], ["O", 0.7178, 0.189, 0.4314], ["O", 0.2801, 0.5053, 0.5508], ["N", 0.9705, 0.5188, 0.7539], ["O", 0.4366, 0.0538, 0.8972], ["N", 0.0345, 0.8233, 0.9548], ["Al", 0.5403, 0.6717, 0.7237], ["O", 0.4207, 0.712, 0.6944], ["O", 0.8727, 0.8745, 0.4041], ["O", 0.269, 0.4044, 0.8049], ["Al", 0.7213, 0.0183, 0.8045], ["N", 0.679, 0.7468, 0.4319], ["O", 0.1364, 0.6282, 0.9892], ["O", 0.6292, 0.1101, 0.9902], ["N", 0.0361, 0.4265, 0.6732], ["O", 0.924, 0.7656, 0.7232], ["O", 0.009, 0.9623, 0.899], ["O", 0.8751, 0.8017, 0.5023], ["Ge", 0.874, 0.4067, 0.5419], ["O", 0.8458, 0.5679, 0.5453], ["Al", 0.126, 0.595, 0.4664], ["O", 0.8543, 0.9309, 0.6405], ["N", 0.358, 0.867, 0.4123], ["Ge", 0.7423, 0.1152, 0.891], ["Al", 0.7283, 0.2737, 0.625], ["Ge", 0.3081, 0.815, 0.462], ["Al", 0.3884, 0.9308, 0.9327], ["Ge", 0.4731, 0.2318, 0.9015], ["O", 0.8904, 0.3697, 0.8853], ["O", 0.9778, 0.0267, 0.705], ["Ge", 0.9832, 0.712, 0.8343], ["N", 0.5093, 0.5408, 0.4445], ["O", 0.8419, 0.1918, 0.6487], ["N", 0.1129, 0.745, 0.8652], ["N", 0.8622, 0.8211, 0.8449], ["O", 0.465, 0.4035, 0.6025], ["Ge", 0.598, 0.3456, 0.5118], ["O", 0.0423, 0.9916, 0.8126], ["Ge", 0.2818, 0.7464, 0.8592], ["O", 0.3903, 0.2461, 0.7366], ["N", 0.8307, 0.1012, 0.8429], ["N", 0.2394, 0.8996, 0.6672], ["O", 0.6645, 0.1925, 0.5846], ["Al", 0.974, 0.9986, 0.759], ["Ge", 0.8638, 0.9174, 0.5915], ["O", 0.6693, 0.165, 0.7836], ["O", 0.7942, 0.1956, 0.9326], ["Al", 0.8819, 0.8907, 0.935], ["N", 0.5382, 0.4142, 0.8109], ["O", 0.7971, 0.3587, 0.8072], ["N", 0.4849, 0.9853, 0.7561], ["N", 0.3379, 0.8863, 0.8226], ["O", 0.7284, 0.8646, 0.5685], ["N", 0.2892, 0.8288, 0.9054], ["Al", 0.5886, 0.9656, 0.7126], ["O", 0.5311, 0.0143, 0.4384], ["O", 0.2364, 0.1182, 0.6901], ["Al", 0.9437, 0.9701, 0.8524], ["O", 0.9061, 0.1512, 0.7689], ["Al", 0.4592, 0.0095, 0.8477], ["O", 0.5034, 0.9813, 0.6724], ["Al", 0.6246, 0.1127, 0.4647], ["Ge", 0.395, 0.5312, 0.4849], ["Ge", 0.4764, 0.8547, 0.788], ["O", 0.9676, 0.7943, 0.5781], ["Al", 0.6996, 0.4262, 0.689], ["O", 0.0426, 0.0101, 0.4356], ["Al", 0.8502, 0.0546, 0.6728], ["N", 0.2395, 0.1962, 0.4406], ["Ge", 0.1863, 0.0562, 0.4521], ["N", 0.6182, 0.2169, 0.8739], ["N", 0.0472, 0.2978, 0.8265], ["Al", 0.4304, 0.5153, 0.5701], ["N", 0.0803, 0.4803, 0.6036], ["O", 0.3039, 0.4897, 0.9549], ["O", 0.7687, 0.6549, 0.7828], ["O", 0.8687, 0.3682, 0.4076]]}, "structure_after_r2scan": {"lattice_angstrom": [[10.88, 0.0, 0.0], [0.0, 10.88, 0.0], [0.0, 0.0, 34.378]], "sites_fractional": [["Si", 0.9836, 0.9711, 0.3941], ["Si", 0.2802, 0.262, 0.4], ["Si", 0.9677, 0.471, 0.4], ["Si", 0.2429, 0.7627, 0.395], ["Si", 0.4644, 0.9705, 0.3978], ["Si", 0.7683, 0.2575, 0.3958], ["Si", 0.4807, 0.4816, 0.3984], ["Si", 0.7562, 0.7855, 0.4], ["Si", 0.1251, 0.3712, 0.3602], ["Si", 0.3755, 0.1219, 0.3553], ["Si", 0.1167, 0.8683, 0.352], ["Si", 0.3707, 0.6246, 0.3584], ["Si", 0.6245, 0.3734, 0.3583], ["Si", 0.8793, 0.1224, 0.3562], ["Si", 0.6154, 0.8765, 0.3553], ["Si", 0.8649, 0.6242, 0.3602], ["Si", 0.0035, 0.2496, 0.3177], ["Si", 0.2475, 0.999, 0.3165], ["Si", 0.9906, 0.7402, 0.3166], ["Si", 0.2464, 0.4983, 0.3186], ["Si", 0.5015, 0.2491, 0.3174], ["Si", 0.7477, 0.0008, 0.3174], ["Si", 0.4964, 0.7458, 0.3171], ["Si", 0.7468, 0.4998, 0.3181], ["Si", 0.125, 0.125, 0.2769], ["Si", 0.375, 0.375, 0.2769], ["Si", 0.125, 0.625, 0.2769], ["Si", 0.375, 0.875, 0.2769], ["Si", 0.625, 0.125, 0.2769], ["Si", 0.875, 0.375, 0.2769], ["Si", 0.625, 0.625, 0.2769], ["Si", 0.875, 0.875, 0.2769], ["Si", 0.0, 0.0, 0.2374], ["Si", 0.25, 0.25, 0.2374], ["Si", 0.0, 0.5, 0.2374], ["Si", 0.25, 0.75, 0.2374], ["Si", 0.5, 0.0, 0.2374], ["Si", 0.75, 0.25, 0.2374], ["Si", 0.5, 0.5, 0.2374], ["Si", 0.75, 0.75, 0.2374], ["Si", 0.125, 0.375, 0.1978], ["Si", 0.375, 0.125, 0.1978], ["Si", 0.125, 0.875, 0.1978], ["Si", 0.375, 0.625, 0.1978], ["Si", 0.625, 0.375, 0.1978], ["Si", 0.875, 0.125, 0.1978], ["Si", 0.625, 0.875, 0.1978], ["Si", 0.875, 0.625, 0.1978], ["Si", 0.0, 0.25, 0.1582], ["Si", 0.25, 0.0, 0.1582], ["Si", 0.0, 0.75, 0.1582], ["Si", 0.25, 0.5, 0.1582], ["Si", 0.5, 0.25, 0.1582], ["Si", 0.75, 0.0, 0.1582], ["Si", 0.5, 0.75, 0.1582], ["Si", 0.75, 0.5, 0.1582], ["Si", 0.125, 0.125, 0.1187], ["Si", 0.375, 0.375, 0.1187], ["Si", 0.125, 0.625, 0.1187], ["Si", 0.375, 0.875, 0.1187], ["Si", 0.625, 0.125, 0.1187], ["Si", 0.875, 0.375, 0.1187], ["Si", 0.625, 0.625, 0.1187], ["Si", 0.875, 0.875, 0.1187], ["Si", 0.9987, 0.9995, 0.0801], ["Si", 0.2534, 0.2521, 0.0794], ["Si", 0.0003, 0.5001, 0.077], ["Si", 0.2556, 0.7506, 0.0783], ["Si", 0.4971, 0.9982, 0.0793], ["Si", 0.747, 0.2562, 0.0795], ["Si", 0.4989, 0.4994, 0.0772], ["Si", 0.7566, 0.744, 0.0789], ["Si", 0.1365, 0.3794, 0.0388], ["Si", 0.3734, 0.1257, 0.0391], ["Si", 0.1257, 0.8767, 0.041], ["Si", 0.3835, 0.6296, 0.0357], ["Si", 0.6167, 0.3678, 0.0358], ["Si", 0.8766, 0.1331, 0.0431], ["Si", 0.6298, 0.8721, 0.0431], ["Si", 0.8787, 0.6264, 0.034], ["Si", 0.018, 0.2391, 0.0041], ["Si", 0.2178, 0.0309, 0.0024], ["Si", 0.0398, 0.733, 0.998], ["Si", 0.2434, 0.5192, 0.9965], ["Si", 0.524, 0.2069, 0.9961], ["Si", 0.7415, 0.014, 0.0076], ["Si", 0.5293, 0.7461, 0.9978], ["Si", 0.7246, 0.5127, 0.9986], ["O", 0.4887, 0.8219, 0.9599], ["Al", 0.402, 0.1019, 0.7735], ["Ge", 0.3911, 0.4023, 0.8359], ["N", 0.8053, 0.3134, 0.7215], ["O", 0.3356, 0.5627, 0.8631], ["N", 0.5017, 0.4546, 0.5219], ["Ge", 0.8403, 0.3275, 0.9335], ["Ge", 0.0322, 0.6351, 0.7462], ["O", 0.1233, 0.9193, 0.7497], ["O", 0.1239, 0.4442, 0.8919], ["O", 0.8835, 0.0375, 0.5651], ["N", 0.1891, 0.718, 0.4403], ["O", 0.8322, 0.7136, 0.9309], ["Ge", 0.6195, 0.2672, 0.8223], ["O", 0.2405, 0.5988, 0.6454], ["Al", 0.7609, 0.1652, 0.7396], ["Ge", 0.7365, 0.8492, 0.5107], ["Ge", 0.1241, 0.4743, 0.5546], ["Ge", 0.894, 0.1989, 0.8151], ["O", 0.6178, 0.517, 0.7108], ["O", 0.3883, 0.1276, 0.6329], ["N", 0.7469, 0.4627, 0.9499], ["O", 0.778, 0.4118, 0.6438], ["O", 0.4498, 0.114, 0.8223], ["Ge", 0.2506, 0.2389, 0.7088], ["Al", 0.0112, 0.3992, 0.862], ["O", 0.0309, 0.3707, 0.5271], ["Ge", 0.1608, 0.2564, 0.7909], ["Ge", 0.7785, 0.7475, 0.7528], ["O", 0.7173, 0.0351, 0.7103], ["O", 0.8247, 0.9416, 0.9778], ["O", 0.8013, 0.9024, 0.7735], ["O", 0.6299, 0.6327, 0.9795], ["O", 0.0786, 0.6119, 0.5203], ["Ge", 0.575, 0.6868, 0.4644], ["O", 0.4896, 0.6761, 0.7758], ["O", 0.2539, 0.9433, 0.4871], ["Al", 0.1283, 0.957, 0.6993], ["O", 0.5926, 0.2858, 0.6599], ["Ge", 0.7132, 0.615, 0.9282], ["O", 0.8725, 0.31, 0.5892], ["Ge", 0.4317, 0.2775, 0.6414], ["Ge", 0.9347, 0.679, 0.5375], ["N", 0.2946, 0.3427, 0.669], ["O", 0.1129, 0.1318, 0.9891], ["Ge", 0.9369, 0.3958, 0.6297], ["N", 0.4163, 0.7037, 0.4897], ["N", 0.7056, 0.0134, 0.5035], ["Ge", 0.9708, 0.3588, 0.722], ["O", 0.4773, 0.638, 0.5802], ["O", 0.0106, 0.5234, 0.4411], ["O", 0.931, 0.5236, 0.8356], ["Ge", 0.7018, 0.8083, 0.8681], ["O", 0.2533, 0.483, 0.4729], ["O", 0.2369, 0.1004, 0.7912], ["Ge", 0.1769, 0.4531, 0.6506], ["Ge", 0.4936, 0.7735, 0.5546], ["N", 0.1163, 0.2736, 0.7397], ["O", 0.9552, 0.3201, 0.9694], ["Ge", 0.114, 0.8174, 0.9125], ["Ge", 0.7505, 0.112, 0.5452], ["O", 0.2826, 0.9863, 0.9634], ["Ge", 0.2648, 0.7127, 0.6819], ["O", 0.4794, 0.2362, 0.9516], ["O", 0.3809, 0.3718, 0.4068], ["Al", 0.1832, 0.9435, 0.7966], ["Al", 0.8391, 0.4854, 0.792], ["N", 0.3702, 0.3292, 0.8838], ["N", 0.5873, 0.8856, 0.8327], ["O", 0.535, 0.21, 0.4882], ["O", 0.6301, 0.6693, 0.8877], ["O", 0.6346, 0.7169, 0.5129], ["O", 0.6472, 0.7765, 0.7235], ["N", 0.7592, 0.2841, 0.5199], ["N", 0.7385, 0.9312, 0.9031], ["O", 0.1612, 0.6435, 0.7177], ["Al", 0.3491, 0.9981, 0.6624], ["O", 0.0577, 0.7045, 0.7923], ["Al", 0.2725, 0.4522, 0.9055], ["O", 0.7176, 0.1823, 0.4318], ["O", 0.2779, 0.4927, 0.5519], ["N", 0.9615, 0.4885, 0.7549], ["O", 0.435, 0.0328, 0.8991], ["N", 0.029, 0.8109, 0.9562], ["Al", 0.5336, 0.6411, 0.726], ["O", 0.41, 0.6859, 0.6993], ["O", 0.8727, 0.8785, 0.4058], ["O", 0.2628, 0.3732, 0.8055], ["Al", 0.6935, 0.9942, 0.8035], ["N", 0.684, 0.7821, 0.4429], ["O", 0.1341, 0.6189, 0.9901], ["O", 0.6286, 0.1011, 0.9911], ["N", 0.0287, 0.3999, 0.6736], ["O", 0.9175, 0.7417, 0.7274], ["O", 0.0003, 0.9392, 0.898], ["O", 0.8813, 0.7766, 0.501], ["Ge", 0.8759, 0.3811, 0.5423], ["O", 0.8478, 0.5425, 0.5466], ["Al", 0.1298, 0.5841, 0.4674], ["O", 0.8397, 0.9022, 0.6388], ["N", 0.3371, 0.8839, 0.4145], ["Ge", 0.7354, 0.0936, 0.8909], ["Al", 0.7242, 0.2466, 0.6244], ["Ge", 0.3088, 0.8058, 0.4653], ["Al", 0.3829, 0.9111, 0.9341], ["Ge", 0.4712, 0.2113, 0.9009], ["O", 0.8824, 0.3441, 0.8861], ["O", 0.966, 0.9938, 0.7047], ["Ge", 0.977, 0.6821, 0.8368], ["N", 0.5218, 0.536, 0.444], ["O", 0.8318, 0.162, 0.6495], ["N", 0.1049, 0.7176, 0.8681], ["N", 0.8538, 0.7894, 0.8457], ["O", 0.4522, 0.3695, 0.6012], ["Ge", 0.599, 0.3286, 0.5125], ["O", 0.0294, 0.9624, 0.8124], ["Ge", 0.2727, 0.7223, 0.8601], ["O", 0.3827, 0.2129, 0.7376], ["N", 0.8175, 0.0729, 0.8419], ["N", 0.2307, 0.8678, 0.6685], ["O", 0.6602, 0.1673, 0.5836], ["Al", 0.9612, 0.9668, 0.759], ["Ge", 0.8559, 0.8941, 0.5896], ["O", 0.6597, 0.1471, 0.7833], ["O", 0.7892, 0.1727, 0.9328], ["Al", 0.8766, 0.873, 0.9358], ["N", 0.5333, 0.3977, 0.8108], ["O", 0.7844, 0.3299, 0.8111], ["N", 0.4903, 0.9583, 0.7594], ["N", 0.3253, 0.8563, 0.8228], ["O", 0.7251, 0.8449, 0.5638], ["N", 0.283, 0.812, 0.9053], ["Al", 0.581, 0.9331, 0.7136], ["O", 0.5245, 0.0128, 0.4375], ["O", 0.2267, 0.0864, 0.6907], ["Al", 0.9301, 0.9409, 0.8522], ["O", 0.8982, 0.1228, 0.7679], ["Al", 0.4428, 0.9804, 0.8497], ["O", 0.4918, 0.9457, 0.6743], ["Al", 0.6265, 0.0997, 0.4642], ["Ge", 0.4021, 0.5222, 0.4841], ["Ge", 0.4696, 0.8248, 0.7902], ["O", 0.9618, 0.7715, 0.5784], ["Al", 0.6916, 0.3972, 0.6893], ["O", 0.0601, 0.0013, 0.4338], ["Al", 0.8395, 0.0229, 0.6721], ["N", 0.2512, 0.1865, 0.4407], ["Ge", 0.2133, 0.0353, 0.4466], ["N", 0.6173, 0.2024, 0.8735], ["N", 0.0368, 0.2699, 0.8258], ["Al", 0.4281, 0.49, 0.5706], ["N", 0.0767, 0.458, 0.6046], ["O", 0.2977, 0.4788, 0.9548], ["O", 0.759, 0.625, 0.7842], ["O", 0.8652, 0.3655, 0.4089]]}, "definitions": "The barrier for holes is the channel's valence edge less the insulator's, and that for electrons is the insulator's conduction edge less the channel's. By our own rule, the glass's valence edge passes over one filled level for every 20 anions, which in oxides usually puts it 0.2 to 0.7 eV under the highest, and with nitrogen can put it further. Its conduction edge passes over up to as many empty levels that are spread over fewer than ten atoms.", "notes_on_the_results": {"why_null": "Most of this design's stacks have no gap, so charge can cross their interfaces and pin the line-up. The mean barriers are left null, as are those of each stack with no gap."}, "run_times": ["r²SCAN and HSE06 on the channel's crystal in our DFT code (8 atoms): 26 s on 16 vCPUs (Intel Xeon).", "melt, quench and vibrations of the glass with PET-MAD, 6 runs (123 atoms): 1,290 to 2,899 s each on 4 vCPUs (AMD EPYC, Intel Xeon).", "r²SCAN relaxation of the glass in our DFT code, 6 runs (123 atoms): 88 to 394 s each on 16 vCPUs (AMD EPYC, Intel Xeon).", "levels of the glass in our DFT code, once with HSE06 and twice with dielectric-dependent PBE0, 6 runs (123 atoms): 463 to 954 s each on 16 vCPUs (AMD EPYC, Intel Xeon).", "melt and quench of the insulator on the channel with PET-MAD, 10 runs (243 atoms): 631 to 1,514 s each on 16 vCPUs (AMD EPYC, Intel Xeon).", "r²SCAN relaxation of the stack in our DFT code, 10 runs (243 atoms): 106 to 282 s each on 16 vCPUs (AMD EPYC)."]}